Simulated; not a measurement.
{"formula": "Rb2Co2PtS4", "space_group": "Fmmm", "property": "Bader charges", "method": {"name": "r²SCAN, with Bader's analysis of the density", "program": "our DFT code", "known_error": "In our tests on over 100 crystals, our DFT code's and VASP's mean charges of an element differed by 0.01 e in the median, and by about 0.3 e at most, in perchlorates, where our DFT code's match a calculation with all the electrons."}, "notes": ["A Bader charge is not an oxidation state: in a salt it's usually smaller, and in an alloy it also counts how the atoms share the space.", "Our own script averages the atoms' charges, and gives any maximum of the density on a bond between two like atoms of a non-metal or metalloid to those atoms.", "The values leave out spin–orbit coupling.", "The remaining notes are on the crystal's structure and ground state.", "r²SCAN's large moments can open a gap in a chalcogenide or pnictide of Fe, Co or Ni that is really a metal, as FeSe is, though a real gap may also be over twice as wide.", "r²SCAN can choose the wrong magnetic order, or give one to a crystal that really has none."], "caution": "The crystal's structure or ground state is in some doubt; see the notes after the results.", "values": {"mean_charges_e": {"Rb": 0.83, "Co": 0.65, "Pt": 0.03, "S": -0.75}, "mean_basin_volumes_Å3": {"Rb": 27.4, "Co": 13.5, "Pt": 22.2, "S": 26.5}}, "structure": {"cell": {"a": 5.932, "b": 10.254, "c": 13.794}, "sites": [["Rb", "8i", 0, 0, 0.3384], ["Co", "8e", 0.25, 0.25, 0], ["Pt", "4a", 0, 0, 0], ["S", "16m", 0, 0.1758, 0.1087]], "relaxed_in": "r²SCAN", "starting_structure": "a calculated one from the Open Quantum Materials Database"}, "ground_state": {"method": "r²SCAN", "program": "our DFT code", "energy_above_hull_meV_per_atom": 46, "magnetic_order": "antiferromagnetic"}, "notes_on_the_results": {"notes": ["The remaining notes are on the crystal's structure and ground state.", "Against the structure on which the magnetic orders were first compared, the lowest one's relaxation strains the crystal by up to 2.3%."]}, "run_times": {"this_property": ["Our DFT code, r²SCAN single point with Bader charges (18 atoms, 120 k-points, spin-polarised): 61 s on 16 vCPUs (Intel Xeon)."]}}